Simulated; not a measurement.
{"formula": "La3NTeSe", "space_group": "P2_1/m", "property": "plasma frequency and Fermi velocity", "method": {"name": "r²SCAN+rVV10", "program": "The DFT code and BoltzTraP2 26.3.1", "known_error": "In our tests on 28 metals, its plasma frequencies missed the measured ones by 13% in the median and were mostly too high, most of all in the magnets Fe and FeSn, at 1.7 and 2.6 times the measured."}, "notes": ["BoltzTraP2 interpolated the bands from 1156 irreducible k-points. The sums over the Fermi surface are at 300 K, without spin–orbit coupling. The plasma frequency is Drude's, unscreened. All electrons are taken to have one mean free path λ, which isn't calculated. Correlations that make electrons heavier are left out."], "structure": {"cell": {"a": 9.161, "b": 4.233, "c": 9.539, "beta": 99.8}, "sites": [["La", "2e", 0.0778, 0.25, 0.35], ["La", "2e", 0.3367, 0.25, 0.9893], ["La", "2e", 0.6139, 0.25, 0.3397], ["N", "2e", 0.5851, 0.25, 0.1007], ["Te", "2e", 0.671, 0.25, 0.7107], ["Se", "2e", 0.1544, 0.25, 0.67]], "relaxed_in": "r²SCAN+rVV10", "starting_structure": "a calculated one from the Alexandria database"}, "values": {"plasma_frequency_eV": 1.45, "rms_fermi_velocity_1e5_m_per_s": 2.71, "resistivity_times_mean_free_path_1e-16_ohm_m2": 67.8, "lowest_plasma_frequency_eV": 1.12, "highest_plasma_frequency_eV": 1.77, "resistivity_times_mean_free_path_along_best_axis_1e-16_ohm_m2": 47.4, "resistivity_times_mean_free_path_along_worst_axis_1e-16_ohm_m2": 101}, "ground_state": {"method": "r²SCAN+rVV10", "program": "dft", "energy_above_hull_meV_per_atom": 76, "magnetic_order": "none"}, "notes_on_the_results": {"notes": ["The plasma frequency is 1.77 eV along b, 1.38 normal to the bc plane and 1.12 along c, with a root mean square of 1.45. On their own k-mesh, these sums have 0.33 states per eV and atom at the Fermi level.", "The resistivity times λ is 47.4 × 10⁻¹⁶ Ω m² along b, 75.9 at 5° from the normal to the bc plane and 101 at 5° from c, with a harmonic mean of 67.8."]}, "run_times": {"this_property": ["r²SCAN+rVV10 single point with band energies, 7 runs (12 atoms, 140 k-points): from 20 s (bands at 64 k-points) to 65 s (bands at 1,156 k-points) on 16 vCPUs, summing to 4.0 min.", "BoltzTraP2, band interpolation and Boltzmann transport, 4 runs (12 atoms, 4 bands): from 2 s (64 irreducible k-points) to 6 s (1,156 irreducible k-points) on 4 vCPUs (AMD EPYC), summing to 12 s.", "Together these used 64 vCPU-minutes."]}}